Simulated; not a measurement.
{"series": "B on In in InAs", "what_changes": "the dopant's concentration, and with it the shape of its ordered array", "about": "These values are gathered from the members' own records, and the series may have further members that aren't given here. A pair of members is compared in the methods that have both. The methods disagree on it if two put it in opposite orders, each by more than any stated margin, and it's otherwise too close to tell if one is within that margin. Signs are counted likewise. A percentage is null where the mean size is within the margin. Agreement between methods doesn't show that they're right.", "quantities": [{"quantity": "free electrons for each dopant, with holes negative", "methods_and_checks": ["Plane-wave PAW calculations in VASP 6.6.1 (our patched build) of ordered supercells with the undoped lattice, on r²SCAN's structures (with rVV10 in a layered host), with no spin–orbit coupling. Our own script unfolds their bands onto the host's."], "members": [{"member": "1.56% of the In sites (2.8×10²⁰ cm⁻³)", "r²SCAN": 0.0, "TASK": 0.0, "LAK": 0.0}, {"member": "3.12% of the In sites (5.6×10²⁰ cm⁻³)", "HSE06": 0.0, "r²SCAN": 0.0, "TASK": 0.0, "LAK": 0.0}, {"member": "6.25% of the In sites (1.1×10²¹ cm⁻³)", "note": "In r²SCAN the gap is inverted.", "HSE06": 0.0, "r²SCAN": 0.0, "TASK": 0.0, "LAK": 0.0}], "agreement": {"margin": 0.15, "all methods": {"on_each_member's_sign": {"agree": 0, "disagree": 0, "too_close_to_tell": 3}, "on_each_pair's_order": {"agree": 0, "disagree": 0, "too_close_to_tell": 3}}, "TASK against r²SCAN": {"on_each_member's_sign": {"agree": 0, "disagree": 0, "too_close_to_tell": 3}, "on_each_pair's_order": {"agree": 0, "disagree": 0, "too_close_to_tell": 3}, "mean_difference": 0.0, "mean_absolute_difference_as_percent_of_the_mean_size": null, "mean_absolute_difference_in_changes_between_members_as_percent_of_their_mean_size": null}, "LAK against r²SCAN": {"on_each_member's_sign": {"agree": 0, "disagree": 0, "too_close_to_tell": 3}, "on_each_pair's_order": {"agree": 0, "disagree": 0, "too_close_to_tell": 3}, "mean_difference": 0.0, "mean_absolute_difference_as_percent_of_the_mean_size": null, "mean_absolute_difference_in_changes_between_members_as_percent_of_their_mean_size": null}, "HSE06 against r²SCAN": {"on_each_member's_sign": {"agree": 0, "disagree": 0, "too_close_to_tell": 2}, "on_each_pair's_order": {"agree": 0, "disagree": 0, "too_close_to_tell": 1}, "mean_difference": 0.0, "mean_absolute_difference_as_percent_of_the_mean_size": null, "mean_absolute_difference_in_changes_between_members_as_percent_of_their_mean_size": null}}}, {"quantity": "the gap between the cell's own filled and empty bands, at the undoped lattice, in eV"}, {"quantity": "the change in the gap between the host's band edges, at the undoped lattice, in eV", "methods_and_checks": ["Plane-wave PAW calculations in VASP 6.6.1 (our patched build) of ordered supercells with the undoped lattice, on r²SCAN's structures (with rVV10 in a layered host), with no spin–orbit coupling. Our own script unfolds their bands onto the host's. None of these functionals has the carriers' dynamical screening, which narrows a real doped crystal's gap, and only the hybrid has part of their exchange. The gap's narrowing by carriers missed our check: for Si in β-Ga₂O₃ and Zn in GaAs, HSE06 gave only about 12% of that inferred from measurements, and the meta-GGAs about 5%. For 11 isovalent dopants in tetrahedral hosts and In₂O₃, HSE06's change of gap, with the lattice free, always had the measured sign, and a median error of 0.02 eV, or 18% (15 to 34% in the meta-GGAs). It missed our check on the differences between one host's dopants. The array's shape matters. For 147 dopants in two shapes of cell, scaled to one concentration, r²SCAN's change of gap differed by a median of 0.012 eV (28% of it), and for one in ten by over 0.04 eV, or more than its own size. The edges are the host's own, at Γ and at Γ, and each is the mean of any states that the dopant splits, at one k-point of the cell. Its own states, a split-off one or another valley may lie further into the gap."], "members": [{"member": "1.56% of the In sites (2.8×10²⁰ cm⁻³)", "r²SCAN": -0.062, "TASK": -0.084, "LAK": -0.079}, {"member": "3.12% of the In sites (5.6×10²⁰ cm⁻³)", "HSE06": -0.116, "r²SCAN": -0.114, "TASK": -0.151, "LAK": -0.144}, {"member": "6.25% of the In sites (1.1×10²¹ cm⁻³)", "note": "In r²SCAN the gap is inverted.", "HSE06": -0.195, "r²SCAN": -0.19, "TASK": -0.251, "LAK": -0.232}], "agreement": {"margin": 0.01, "all methods": {"on_each_member's_sign": {"agree": 3, "disagree": 0}, "on_each_pair's_order": {"agree": 3, "disagree": 0}}, "TASK against r²SCAN": {"on_each_member's_sign": {"agree": 3, "disagree": 0}, "on_each_pair's_order": {"agree": 3, "disagree": 0}, "mean_difference": -0.04, "mean_absolute_difference_as_percent_of_the_mean_size": 32.8, "mean_absolute_difference_in_changes_between_members_as_percent_of_their_mean_size": 30.5}, "LAK against r²SCAN": {"on_each_member's_sign": {"agree": 3, "disagree": 0}, "on_each_pair's_order": {"agree": 3, "disagree": 0}, "mean_difference": -0.0297, "mean_absolute_difference_as_percent_of_the_mean_size": 24.3, "mean_absolute_difference_in_changes_between_members_as_percent_of_their_mean_size": 19.5}, "HSE06 against r²SCAN": {"on_each_member's_sign": {"agree": 2, "disagree": 0}, "on_each_pair's_order": {"agree": 1, "disagree": 0}, "mean_difference": -0.0035, "mean_absolute_difference_as_percent_of_the_mean_size": 2.3, "mean_absolute_difference_in_changes_between_members_as_percent_of_their_mean_size": 3.9}}}, {"quantity": "the change in the gap once the lattice is free, in eV", "methods_and_checks": ["Plane-wave PAW calculations in VASP 6.6.1 (our patched build) of ordered supercells with the undoped lattice, on r²SCAN's structures (with rVV10 in a layered host), with no spin–orbit coupling. Our own script unfolds their bands onto the host's. None of these functionals has the carriers' dynamical screening, which narrows a real doped crystal's gap, and only the hybrid has part of their exchange. The gap's narrowing by carriers missed our check: for Si in β-Ga₂O₃ and Zn in GaAs, HSE06 gave only about 12% of that inferred from measurements, and the meta-GGAs about 5%. For 11 isovalent dopants in tetrahedral hosts and In₂O₃, HSE06's change of gap, with the lattice free, always had the measured sign, and a median error of 0.02 eV, or 18% (15 to 34% in the meta-GGAs). It missed our check on the differences between one host's dopants. The array's shape matters. For 147 dopants in two shapes of cell, scaled to one concentration, r²SCAN's change of gap differed by a median of 0.012 eV (28% of it), and for one in ten by over 0.04 eV, or more than its own size. The edges are the host's own, at Γ and at Γ, and each is the mean of any states that the dopant splits, at one k-point of the cell. Its own states, a split-off one or another valley may lie further into the gap. To that is added the undoped host's change of gap, in r²SCAN, under the strain that would free the doped cell."], "members": [{"member": "1.56% of the In sites (2.8×10²⁰ cm⁻³)", "r²SCAN": -0.008, "TASK": -0.03, "LAK": -0.025}, {"member": "3.12% of the In sites (5.6×10²⁰ cm⁻³)", "HSE06": -0.007, "r²SCAN": -0.005, "TASK": -0.042, "LAK": -0.035}, {"member": "6.25% of the In sites (1.1×10²¹ cm⁻³)", "note": "In r²SCAN the gap is inverted.", "HSE06": 0.021, "r²SCAN": 0.027, "TASK": -0.034, "LAK": -0.015}], "agreement": {"margin": 0.01, "all methods": {"on_each_member's_sign": {"agree": 0, "disagree": 1, "too_close_to_tell": 2}, "on_each_pair's_order": {"agree": 0, "disagree": 0, "too_close_to_tell": 3}}, "TASK against r²SCAN": {"on_each_member's_sign": {"agree": 0, "disagree": 1, "too_close_to_tell": 2}, "on_each_pair's_order": {"agree": 0, "disagree": 0, "too_close_to_tell": 3}, "mean_difference": -0.04, "mean_absolute_difference_as_percent_of_the_mean_size": 300.0, "mean_absolute_difference_in_changes_between_members_as_percent_of_their_mean_size": 111.4}, "LAK against r²SCAN": {"on_each_member's_sign": {"agree": 0, "disagree": 1, "too_close_to_tell": 2}, "on_each_pair's_order": {"agree": 1, "disagree": 0, "too_close_to_tell": 2}, "mean_difference": -0.0297, "mean_absolute_difference_as_percent_of_the_mean_size": 222.5, "mean_absolute_difference_in_changes_between_members_as_percent_of_their_mean_size": 71.4}, "HSE06 against r²SCAN": {"on_each_member's_sign": {"agree": 1, "disagree": 0, "too_close_to_tell": 1}, "on_each_pair's_order": {"agree": 1, "disagree": 0}, "mean_difference": -0.004, "mean_absolute_difference_as_percent_of_the_mean_size": 25.0, "mean_absolute_difference_in_changes_between_members_as_percent_of_their_mean_size": 12.5}}}, {"quantity": "the lattice's mean linear strain over the dopants' density, in Å³", "methods_and_checks": ["r²SCAN in VASP 6.6.1 (our patched build): the stress of an ordered supercell, relaxed at the undoped lattice, over the host's stiffness. Against measured lattices, for 17 dopants in Si, Ge, diamond, GaAs, GaSb and two oxides, the median error in the strain over the dopants' density was 0.25 Å³, or 9%, with every sign right, which passed our check. In those oxides, Nb's in SrTiO₃ was 1% too large, and Sn's in In₂O₃ 37% too small. It has no layered host."], "members": [{"member": "1.56% of the In sites (2.8×10²⁰ cm⁻³)", "r²SCAN": -11.82}, {"member": "3.12% of the In sites (5.6×10²⁰ cm⁻³)", "r²SCAN": -11.88}, {"member": "6.25% of the In sites (1.1×10²¹ cm⁻³)", "note": "In r²SCAN the gap is inverted.", "r²SCAN": -11.83}]}]}